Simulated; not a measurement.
{"formula": "GdIn3", "space_group": "Pm-3m", "property": "relaxed structure and ground state", "method": {"name": "optB86b-vdW", "program": "VASP 6.6.1", "in_general": "The crystal is relaxed with density functional theory in VASP, a plane-wave PAW code, using optB86b-vdW, a nonlocal van der Waals functional, with spin. DFT starts from a learned potential's guess (PET-MAD or PET-OMat) where that lies near the starting structure, and from the starting structure too where the guess goes far. A few collinear magnetic orders are tried wherever a moment survives, and the relaxation keeps the starting symmetry unless such an order lowers it. All this is at 0 K, for perfectly ordered crystals, without zero-point energy, spin–orbit coupling or a Hubbard U. VASP gives the energies, forces and stresses, and our own optimiser moves the atoms and the cell, with the stress corrected for the finite cutoff."}, "structure": {"cell": {"a": 4.627}, "sites": [["Gd", "1a", 0, 0, 0], ["In", "3c", 0, 0.5, 0.5]], "relaxed_in": "optB86b-vdW", "starting_structure": "a calculated one from the Materials Project", "before_relaxation": {"space_group": "Pm-3m", "cell": {"a": 4.639}, "sites": [["Gd", "1a", 0, 0, 0], ["In", "3c", 0, 0.5, 0.5]]}}, "values": {"volume_Å3_per_atom": 24.77, "density_g_per_cm3": 8.41, "formation_energy_eV_per_atom": -0.474, "band_gap_eV": 0.0, "magnetic_order": "antiferromagnetic", "net_spin_moment_μB_per_formula_unit": 0.0, "largest_atomic_spin_moment_μB": 7.0}, "notes_on_the_results": {"notes": ["Relaxed GdIn₃: space group Pm-3m, 4 atoms in the primitive cell, 24.77 Å³ per atom, 8.41 g/cm³", "Neighbours: Gd has 12 In at 3.27 Å [cuboctahedron]. In has 4 Gd at 3.27 Å and 8 In at 3.27 Å [cuboctahedron].", "Formation energy: −0.474 eV per atom, from hcp Gd (space group P6_3/mmc, antiferromagnetic in optB86b-vdW, unlike the real metal) and tetragonal In (space group I4/mmm).", "Magnetism: antiferromagnetic, with no net moment. Spins are opposed in 1/3 of the Gd–Gd pairs at 4.63 Å and in 2/3 at 6.54 Å. The spins form alternating (100) layers, 4.6 Å apart. The moments within atomic spheres, whose radii are about 0.4 of each atom's shortest bond and so grow with it, are Gd ±7.00 μB.", "This is the lowest state found from four collinear starts. On the structure relaxed from parallel spins, rougher runs with fewer k-points give the states these energies in meV per Gd, by the share of Gd–Gd pairs that are opposed: this order (1/3 at 4.63 Å), −16.1; 2/3 at 4.63 Å, −15.1; parallel, 0; all at 4.63 Å, +0.1. With the full k-points, and relaxed only where that promised a gain, this state lies 13.1 meV per Gd below parallel spins. Relaxing this order promised next to no gain, so its structure is the one to which the parallel start relaxed.", "Band gap (optB86b-vdW): none, so it is a metal. The density of states at the Fermi level, averaged over about 0.1 eV, is 0.57 per eV per atom."]}, "run_times": {"this_calculation": ["VASP, optB86b-vdW single point, 6 runs (spin-polarised): from 28 s (4 atoms, 256 k-points, light settings) to 5.5 min (8 atoms, 512 k-points) on 16 vCPUs, summing to 13 min.", "The learned potential PET-OMat, finite-difference Hessian to precondition DFT's relaxation, 2 runs (4 atoms): 6 to 8 s each on 4 vCPUs (AMD EPYC).", "VASP, optB86b-vdW relaxation, 2 runs (4 atoms, spin-polarised, 3 steps): 2.9 min (256 k-points) and 4.0 min (1,024 k-points) on 16 vCPUs.", "VASP, optB86b-vdW single point with band energies (8 atoms, 512 k-points, bands at 65 k-points, spin-polarised): 18 min on 16 vCPUs (Intel Xeon).", "Together these used 10 vCPU-hours."]}}